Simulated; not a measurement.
{"formula": "CsCdScSe3", "space_group": "P2_1/m", "property": "relaxed structure and formation energy", "method": {"name": "r²SCAN+rVV10", "program": "dft"}, "notes": ["A learned potential took the relaxation's first steps, and DFT finished it. No distortion of lower symmetry was looked for, except any that an order of spins or orbitals brings, so the crystal may be unstable against one.", "The hull is built from a list of measured and predicted phases of these elements, in the same method. Most of those were relaxed by a learned potential and then loosely by DFT, which in a few left the potential's cell as it was.", "In our tests the cohesive energies of 22 transition metals missed by 0.4 eV per atom on average, and a compound carries its elements' errors in proportion.", "A label such as Se1 counts that element's sites, in the structure's order.", "The formation energy is relative to bcc Cs, hcp Cd, hcp Sc (ferromagnetic in r²SCAN+rVV10, unlike the real metal; the moments lower that metal by about 40 meV per Sc atom) and trigonal Se.", "Our list of phases has no other structure of this formula, so none was compared.", "The gap in r²SCAN+rVV10 is typically 20 to 30% too narrow, by our tests."], "structure": {"cell": {"a": 9.13, "b": 4.105, "c": 10.36, "beta": 111.99}, "sites": [["Cs", "2e", 0.2333, 0.25, 0.2555], ["Cd", "2e", 0.0813, 0.25, 0.6176], ["Sc", "2e", 0.6679, 0.25, 0.1248], ["Se", "2e", 0.1275, 0.25, 0.8782], ["Se", "2e", 0.5191, 0.25, 0.8549], ["Se", "2e", 0.7685, 0.25, 0.4389]], "relaxed_in": "r²SCAN+rVV10", "before_relaxation": {"source": "a calculated one from the Alexandria database", "space_group": "P2_1/m", "cell": {"a": 9.319, "b": 4.16, "c": 10.598, "beta": 112.64}, "sites": [["Cs", "2e", 0.2296, 0.25, 0.2492], ["Cd", "2e", 0.0833, 0.25, 0.6165], ["Sc", "2e", 0.6653, 0.25, 0.1251], ["Se", "2e", 0.1329, 0.25, 0.8758], ["Se", "2e", 0.5202, 0.25, 0.8576], ["Se", "2e", 0.769, 0.25, 0.439]]}}, "values": {"formation_energy_eV_per_atom": -1.47, "energy_above_hull_meV_per_atom": 42, "cohesive_energy_eV_per_atom": 3.87, "band_gap_eV": 2.07, "gap_is_direct": true, "least_direct_gap_eV": 2.07, "density_g_per_cm3": 4.86, "volume_Å3_per_atom": 30.0, "magnetic_order": "none", "dimensions_of_bonding": 3, "is_polar": false, "nearest_neighbours_Å": {"Cd–Se": 2.57, "Sc–Se": 2.61, "Cs–Se": 3.55}, "neighbours": {"Cs": "8 Se (7 at 3.55 to 3.78 and 1 at 4.53 Å), 2 Cs at 4.11 Å and 3 Cd (2 at 4.13 and 1 at 4.46 Å) [1 more Se at 5.26 Å]", "Cd": "4 Se (1 at 2.57, 2 at 2.65 and 1 at 2.76 Å) and 2 Cd at 3.11 Å [CdSe₄ tetrahedron, angles 101 to 115°]", "Sc": "6 Se at 2.61 to 3.03 Å [ScSe₆ octahedron, uneven bonds, angles 82 to 98°]", "Se1": "1 Cd at 2.57 Å, 2 Sc at 2.78 Å and 3 Cs (1 at 3.66 and 2 at 3.68 Å)", "Se2": "3 Sc (1 at 2.61 and 2 at 2.73 Å) and 2 Cs at 3.55 Å", "Se3": "3 Cd (2 at 2.65 and 1 at 2.76 Å), 1 Sc at 3.03 Å and 3 Cs (2 at 3.78 and 1 at 4.53 Å)"}, "shortest_distances_of_other_pairs_Å": {"Cd–Sc": 3.46, "Sc–Sc": 3.79}, "lowest_mixture_of_other_formulas": [{"formula": "Cs2Cd3Se4", "space_group": "Ibam", "share_of_atoms": 0.5, "formation_energy_eV_per_atom": -1.053, "structure_is_by_analogy": true}, {"formula": "CsSc3Se5", "space_group": "Pnma", "share_of_atoms": 0.5, "formation_energy_eV_per_atom": -1.97, "structure_is_by_analogy": true}], "energy_above_that_mixture_meV_per_atom": 42}, "notes_on_the_results": {"notes": ["Through its 4 Se, Cd shares edges with 2 Cd and 2 Sc, and corners with 2 Cd (Cd–Se–Cd 101°) and 1 Sc. Through its 6 Se, Sc shares edges with 2 Cd and 4 Sc, and a corner with 1 Cd. That count leaves out Cs.", "No moments survive from a start with parallel spins.", "The band gap is direct, at Γ. The conduction bands are as low at the zone-boundary point k = (0, 0, 0.5), to within 0.01 eV. Here k is in the reciprocal axes of the conventional cell."], "on_the_method": {"known_error": "On compounds with a large volume per atom in our tests, it missed measured formation enthalpies by 0.06 eV per atom and volumes by 1.7% on average. Its competing phases and elements may have used any of our builds. Put on one zero, their energies agreed within 0.13 meV per atom in nine of ten, but about one magnetic run in fifty ended in another state."}}, "run_times": {"relaxation_and_ground_state": ["The learned potential PET-MAD, first guess at the structure, which DFT may not use (12 atoms): 15 s on 4 vCPUs (AMD EPYC).", "r²SCAN+rVV10 single point (12 atoms, 24 k-points, spin-polarised): 34 s on 4 vCPUs (Intel Xeon).", "r²SCAN+rVV10 single point (12 atoms, 120 k-points): 12 s on 16 vCPUs (Intel Xeon).", "r²SCAN+rVV10 relaxation (12 atoms, 24 k-points, 6 steps): 14 s on 16 vCPUs (Intel Xeon).", "r²SCAN+rVV10 single point with band energies (12 atoms, 32 k-points, bands at 69 k-points): 13 s on 16 vCPUs (Intel Xeon).", "r²SCAN+rVV10 single point with band energies (12 atoms, 32 k-points, bands at 21 k-points): 28 s on 4 vCPUs (Intel Xeon).", "Together these used 16 vCPU-minutes."]}}